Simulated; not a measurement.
{"formula": "Y3Si2O8Cl", "space_group": "Pnma", "property": "relaxed structure and formation energy", "method": {"name": "r²SCAN", "program": "dft", "known_error": "On oxides and halides in our tests, it missed measured formation enthalpies by 0.07 eV per atom and volumes by 1% on average. Its competing phases and elements may have used any of our builds. Put on one zero, their energies agreed within 0.13 meV per atom in nine of ten, but about one magnetic run in fifty ended in another state."}, "notes": ["A learned potential took the relaxation's first steps, and DFT finished it. No distortion of lower symmetry was looked for, except any that an order of spins or orbitals brings, so the crystal may be unstable against one.", "The hull is built from a list of measured and predicted phases of these elements, in the same method. Most of those were relaxed by a learned potential and then loosely by DFT, which in a few left the potential's cell as it was.", "In our tests the cohesive energies of 22 transition metals missed by 0.4 eV per atom on average, and a compound carries its elements' errors in proportion.", "A label such as Y1 counts that element's sites, in the structure's order.", "The gap in r²SCAN is typically 20 to 30% too narrow, by our tests."], "caution": "Some of these results are doubtful; see the notes after them.", "structure": {"cell": {"a": 6.854, "b": 17.755, "c": 6.182}, "sites": [["Y", "4c", 0.2074, 0.25, 0.1163], ["Y", "8d", 0.0136, 0.5903, 0.3725], ["Si", "8d", 0.0225, 0.5997, 0.8785], ["O", "8d", 0.0112, 0.5306, 0.7098], ["O", "8d", 0.0331, 0.6759, 0.725], ["O", "8d", 0.1684, 0.1178, 0.9689], ["O", "8d", 0.1961, 0.5947, 0.0537], ["Cl", "4c", 0.4591, 0.25, 0.7622]], "relaxed_in": "r²SCAN", "before_relaxation": {"source": "a measured one from the Crystallography Open Database", "space_group": "Pnma", "cell": {"a": 6.858, "b": 17.752, "c": 6.187}, "sites": [["Y", "4c", 0.2059, 0.25, 0.1166], ["Y", "8d", 0.0149, 0.5906, 0.3732], ["Si", "8d", 0.0241, 0.5994, 0.8787], ["O", "8d", 0.0125, 0.5306, 0.7102], ["O", "8d", 0.0342, 0.6755, 0.7242], ["O", "8d", 0.1671, 0.1179, 0.9679], ["O", "8d", 0.1976, 0.5954, 0.0541], ["Cl", "4c", 0.4579, 0.25, 0.7631]]}}, "values": {"formation_energy_eV_per_atom": -3.509, "energy_above_hull_meV_per_atom": 0, "cohesive_energy_eV_per_atom": 6.77, "band_gap_eV": 5.2, "gap_is_direct": false, "least_direct_gap_eV": 5.32, "density_g_per_cm3": 4.29, "volume_Å3_per_atom": 13.43, "magnetic_order": "none", "dimensions_of_bonding": 3, "is_polar": false, "nearest_neighbours_Å": {"Si–O": 1.61, "Y–O": 2.21, "Y–Cl": 2.79}, "neighbours": {"Y1": "6 O (2 at 2.31, 2 at 2.33 and 2 at 2.53 Å) and 2 Cl at 2.79 and 2.89 Å", "Y2": "7 O at 2.21 to 2.66 Å and 1 Cl at 2.92 Å", "Si": "4 O (2 at 1.61, 1 at 1.64 and 1 at 1.66 Å) [SiO₄ tetrahedron, angles 102 to 119°]", "O1 and O4": "1 Si at 1.61 Å and 2 Y at 2.21 to 2.34 Å", "O2": "1 Si at 1.66 Å and 3 Y (1 at 2.31, 1 at 2.33 and 1 at 2.66 Å)", "O3": "1 Si at 1.64 Å and 3 Y (1 at 2.31, 1 at 2.50 and 1 at 2.53 Å)", "Cl": "4 Y (1 at 2.79, 1 at 2.89 and 2 at 2.92 Å)"}, "shortest_distances_of_other_pairs_Å": {"Y–Si": 3.06, "Y–Y": 3.58, "Si–Si": 3.78}, "lowest_mixture_of_other_formulas": [{"formula": "Y2Si2O7", "space_group": "C2/m", "share_of_atoms": 0.786, "formation_energy_eV_per_atom": -3.505, "structure_is_from": "the Materials Project"}, {"formula": "YOCl", "space_group": "R-3m", "share_of_atoms": 0.214, "formation_energy_eV_per_atom": -3.442, "structure_is_from": "the Materials Project"}], "energy_above_that_mixture_meV_per_atom": -17}, "measured": ["Measured at an unlisted temperature: a = 6.858 Å, b = 17.752 Å and c = 6.187 Å (Hartenbach and Schleid, Zeitschrift für anorganische und allgemeine Chemie 627, 2493, 2001; COD 1531327). The relaxed volume is 0.1% smaller. In the measured cell, the relaxed fractional coordinates put every atom within 0.02 Å of its measured place.", "Measured: volume 13.45 Å³/atom (diffraction)."], "notes_on_the_results": {"notes": ["Through its 6 O and 2 Cl, Y1 shares faces with 2 Y, edges with 4 Y and 2 Si, and corners with 4 Y and 2 Si. Through its 7 O and 1 Cl, Y2 shares a face with 1 Y, edges with 4 Y and 2 Si, and corners with 2 Y and 3 Si. Through its 4 O, Si shares edges with 3 Y, and corners with 4 Y.", "The formation energy is relative to hcp Y (ferromagnetic in r²SCAN, unlike the real metal; the moments lower that metal by about 40 meV per Y atom), diamond Si, O₂ molecules and Cl₂ molecules.", "Learned potentials relaxed some other structures of this formula and put them higher, and DFT didn't calculate them, so one may still be lower. The nearest is in space group C2/c, and is estimated to lie about 50 meV per atom higher.", "The relaxed crystal is itself among the listed phases, one from the Materials Project, and the Materials Project or the COD lists a sample in its space group.", "No moments survive from a start with parallel spins.", "The band gap is indirect, from the zone-boundary point k = (0, 0.5, 0.5) to Γ. The least direct gap lies at the zone-boundary point k = (0, 0.5, 0.5). Here k is in the reciprocal axes of the conventional cell."]}, "run_times": {"relaxation_and_ground_state": ["The learned potential PET-MAD, first guess at the structure, which DFT may not use (56 atoms): 19 s on 4 vCPUs (Intel Xeon).", "r²SCAN single point, 2 runs (56 atoms): 15 s (12 k-points, spin-polarised) and 20 s (60 k-points) on 16 vCPUs (AMD EPYC).", "r²SCAN relaxation (56 atoms, 12 k-points, 5 steps): 19 s on 16 vCPUs (AMD EPYC).", "r²SCAN single point with band energies, 3 runs (56 atoms, 12 k-points): from 12 s (bands at 9 k-points) to 29 s (bands at 33 k-points) on 16 vCPUs (AMD EPYC), summing to 54 s.", "Together these used 30 vCPU-minutes."]}}